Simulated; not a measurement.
{"formula": "CuI", "space_group": "F-43m", "property": "the electronic and static permittivities, Born charges and optical vibrations at Γ", "method": {"name": "the dielectric response, starting from the crystal as relaxed in PBE", "program": "our DFT code", "run_in": "PBE", "as_run": ["Our DFT code calculated the response to a field and the vibrations at Γ by perturbation theory in PBE, for the relaxed crystal. The k-mesh may be coarse for the vibrations. It wasn't refined further, since a small error in their forces would change the static permittivity by under 4%."], "by_quantity": ["birefringence: PBE, of the electrons alone, at long wavelengths; in size", "refractive index: PBE, of the electrons alone, at long wavelengths"], "in_general": "Perturbation theory gives the electronic permittivity and, except in most magnets, the Born charges. Where it can't take the ground state's functional, another stands in. Harmonic vibrations give the ions' part. Against measurements, r²SCAN's electronic permittivity was typically 5% off (HSE06's 2%), at worst 31% high or 66% low, and the top frequency 3%. Across 120 crystals, r²SCAN's static permittivity was typically 4% off below 20, and 21% above. Our DFT code gives the electrons' response and force constants. A repeat uses VASP. Our own scripts take slopes where runs give only forces or Berry phases, impose symmetry and sum rules, find the modes, and apply Gonze and Lee's formulas.", "caveats": ["In our tests r²SCAN's ε∞ was 7% above measurement in GaAs, but 29% in Cu₂O, whose band edge has d states."]}, "notes": ["Our DFT code calculated the response to a field and the vibrations at Γ by perturbation theory in PBE, for the relaxed crystal. The k-mesh may be coarse for the vibrations. It wasn't refined further, since a small error in their forces would change the static permittivity by under 4%."], "caution": "Some of these results are doubtful; see the notes after them.", "values": {"electronic_permittivity": 6.37, "static_permittivity": 8.1, "refractive_index": 2.523, "birefringence": 0, "lowest_optical_vibration_at_Γ_in_cm⁻¹": 122, "highest_vibration_at_Γ_without_the_longitudinal_shift_in_cm⁻¹": 122, "highest_vibration_at_Γ_with_the_longitudinal_shift_in_cm⁻¹": 138}, "structure": {"cell": {"a": 6.079}, "sites": [["Cu", "4a", 0, 0, 0], ["I", "4c", 0.25, 0.25, 0.25]], "relaxed_in": "PBE", "starting_structure": "a measured one from the Crystallography Open Database"}, "notes_on_the_results": {"notes": ["Electronic permittivity ε∞, with the ions held: 6.37. Well below the gap and above the vibrations, the mean gives a refractive index of 2.523. In PBE, whose gaps are usually too narrow, the least direct gap is only 1.10 eV, so the index and the figures that follow from it may be too large. In our tests r²SCAN's ε∞ was 7% above measurement in GaAs, but 29% in Cu₂O, whose band edge has d states.", "Born charges in e, as means over directions: Cu +1.11, I −1.11.", "Static permittivity, with the ions free and the cell held: 8.07. The ions' part comes from the vibration at 122 cm⁻¹, whose kinetic energy is 67% Cu and 33% I.", "Optical vibrations at Γ, without the longitudinal shift, in cm⁻¹: 122* (×3). Those marked * are infrared-active. With the field that a long polar wave brings, the highest frequency in any direction is 138 cm⁻¹."], "on_the_method": {"caveats": ["In PBE, whose gaps are usually too narrow, the least direct gap is only 1.10 eV, so the index and the figures that follow from it may be too large."]}}, "run_times": {"this_calculation": ["Our DFT code, PBE DFPT Γ-point phonons, permittivity and Born charges with their ground state (2 atoms, 7×7×7 k-mesh, 8×8×8 k-mesh for the field's response in a reduced basis): 15 s on 4 vCPUs (Intel Xeon)."]}}